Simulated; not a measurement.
{"formula": "C16H13N3O4", "space_group": "P-1", "property": "band gap", "method": {"name": "HSE06, without phonons or spin–orbit coupling, but for the values that name the coupling", "program": "dft", "known_error": ""}, "notes": ["Coordinates of k are in the reciprocal axes of the conventional cell."], "structure": {"cell": {"a": 8.81, "b": 8.921, "c": 9.414, "alpha": 70.32, "beta": 75.85, "gamma": 75.57}, "sites": [["C", "2i", 0.0142, 0.2788, 0.4357], ["C", "2i", 0.0164, 0.0566, 0.7271], ["C", "2i", 0.076, 0.6547, 0.0539], ["C", "2i", 0.1015, 0.6959, 0.4404], ["C", "2i", 0.1029, 0.8074, 0.2946], ["C", "2i", 0.1329, 0.0352, 0.6023], ["C", "2i", 0.1337, 0.1421, 0.4559], ["C", "2i", 0.2087, 0.6343, 0.1186], ["C", "2i", 0.2304, 0.7763, 0.1607], ["C", "2i", 0.3118, 0.4884, 0.1463], ["C", "2i", 0.3267, 0.3197, 0.6701], ["C", "2i", 0.3596, 0.4522, 0.7208], ["C", "2i", 0.3944, 0.744, 0.1969], ["C", "2i", 0.3717, 0.1535, 0.7817], ["C", "2i", 0.4602, 0.8805, 0.1918], ["C", "2i", 0.4848, 0.5943, 0.2269], ["H", "2i", 0.011, 0.365, 0.3227], ["H", "2i", 0.0185, 0.9663, 0.8378], ["H", "2i", 0.1933, 0.5881, 0.4567], ["H", "2i", 0.2243, 0.1169, 0.3619], ["H", "2i", 0.2185, 0.8859, 0.0632], ["H", "2i", 0.2087, 0.3479, 0.0769], ["H", "2i", 0.2006, 0.3416, 0.6633], ["H", "2i", 0.2663, 0.4797, 0.8143], ["H", "2i", 0.2949, 0.1455, 0.8941], ["H", "2i", 0.3608, 0.5668, 0.6289], ["H", "2i", 0.3852, 0.2527, 0.1438], ["H", "2i", 0.3578, 0.0555, 0.7445], ["H", "2i", 0.3952, 0.3218, 0.5558], ["O", "2i", 0.2678, 0.8102, 0.7598], ["O", "2i", 0.3556, 0.8668, 0.5155], ["O", "2i", 0.3832, 0.0192, 0.1581], ["O", "2i", 0.441, 0.465, 0.2119], ["N", "2i", 0.0374, 0.321, 0.9989], ["N", "2i", 0.2605, 0.8939, 0.6274], ["N", "2i", 0.3039, 0.3557, 0.116]], "relaxed_in": "r²SCAN+rVV10", "starting_structure": "a measured one from the Crystallography Open Database"}, "values": {"band_gap_eV": 2.61, "gap_type": "indirect", "valence_top_at": "zone-boundary point k = (0, 0.5, 0)", "conduction_bottom_at": "zone-boundary point k = (0.5, 0.5, 0.5)", "least_direct_gap_eV": 2.65, "least_direct_gap_at": "zone-boundary point k = (0, 0.5, 0)", "band_gap_with_spin_orbit_eV": 2.61}, "ground_state": {"method": "r²SCAN+rVV10", "program": "dft", "energy_above_hull_meV_per_atom": 327, "band_gap_eV": 1.72, "magnetic_order": "none"}, "notes_on_the_results": {"notes": ["Spin–orbit coupling doesn't change the gap in r²SCAN on this structure, and so is taken not to change HSE06's.", "The remaining notes are on the crystal's structure and ground state.", "Its volume ends 7% smaller than in the measured structure from which it began. The calculation leaves out thermal and zero-point expansion."]}, "run_times": {"this_property": ["HSE06 single point with band energies (72 atoms, 18 k-points, bands at 8 k-points): 86 s on 32 vCPUs (Intel Xeon).", "r²SCAN single point, 2 runs (72 atoms): 7 s (18 k-points) and 19 s (72 k-points) on 16 vCPUs (AMD EPYC).", "r²SCAN single point with band energies, 2 runs (72 atoms, 18 k-points): 19 s (bands at 69 k-points) and 21 s (bands at 92 k-points) on 16 vCPUs (AMD EPYC).", "r²SCAN+SOC single point with band energies (72 atoms, 18 k-points, with a search for the band edges over many further k-points): 20 s on 16 vCPUs (AMD EPYC).", "Together these used 69 vCPU-minutes.", "Of these, the runs added for a study of the band edges with spin–orbit coupling (methods run: r²SCAN, r²SCAN+SOC) used 23 vCPU-minutes.", "A calculation may also rest on runs that weren't added for it."]}}